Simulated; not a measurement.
{"formula": "HfZrO4", "space_group": "I4_1md", "property": "lattice thermal conductivity", "of": {"temperature_K": 600}, "method": {"name": "the phonons' Boltzmann equation with three-phonon, four-phonon and isotope scattering, and wave-like tunnelling between branches, on forces from r²SCAN", "program": "The DFT code, phono3py 4.13 and FourPhonon 1.3, with our own scripts for the force constants", "known_error": "In our tests near 300 K, some in PBEsol, crystals that were too anharmonic for this method or had imaginary modes came out at 0.3 to 4 times the measured value."}, "notes": ["Hf and Zr are ordered here on sites with like surroundings, over which a real sample may mix them at random. The conductivity is the ordered model's. Scattering by disorder is left out, so the disordered alloy's may be several times lower, above all where it mixes unlike masses.", "An element's sites are numbered in the order in which the structure lists them.", "Wavevectors q are in the reciprocal axes of the conventional cell.", "The values leave out spin–orbit coupling.", "The remaining notes are on the crystal's structure and ground state.", "The gap in r²SCAN is typically 20 to 30% too narrow, by our tests."], "caution": "Some of these results are doubtful; see the notes after them.", "structure": {"cell": {"a": 7.178, "c": 10.43}, "sites": [["Hf", "8b", 0, 0.2498, 0], ["Zr", "8b", 0, 0.2502, 0.501], ["O", "4a", 0, 0, 0.1514], ["O", "4a", 0, 0, 0.4016], ["O", "4a", 0, 0, 0.6531], ["O", "4a", 0, 0, 0.9029], ["O", "16c", 0.2482, 0.2489, 0.8488]], "relaxed_in": "r²SCAN", "starting_structure": "a calculated one from the Alexandria database"}, "values": {"conductivity_W_per_m_K": null}, "ground_state": {"method": "r²SCAN", "program": "dft", "energy_above_hull_meV_per_atom": 37, "magnetic_order": "none"}, "notes_on_the_results": {"notes": ["The conductivity isn't settled, since at 600 K the calculated widths of its phonons are on average 14.5% of their frequencies, and we trust this perturbation theory only up to 8%. The fitted force constants give no imaginary phonon.", "The solution itself came to 2.14 W/(m K), as a mean over directions. That and the figures below may be far off, and count as no values. In our tests, crystals that were too anharmonic mostly came out at 0.4 to 0.9 times their measured conductivities, but CuI at 4 times. The force constants were fitted to the forces in 58 randomly displaced supercells, with Born charges found by perturbation theory with r²SCAN.", "By direction, the solution came to 2.19 W/(m K) in the plane of a and b, and 2.03 along c.", "The heat capacity is 3.42 MJ/(m³ K). In displacements as large as classical thermal motion's, the cubic forces are 17% of the harmonic ones. The strongest bonds set that figure, which says little of a loosely held atom. Over all the modes, most of which carry little heat, the phonons' widths are on average 14.5% of their frequencies. Four-phonon collisions make 17% of the scattering of those that carry the heat.", "Half of the heat is carried by phonons below 200 cm⁻¹, and nine tenths below 527, in a spectrum that reaches 734. Half is carried by free paths of over 0.57 nm, in modes that hold 6.5% of the heat capacity. Half is carried by phonons that are faster than 3.7 km/s, and half by those that live longer than 0.15 ps. These medians follow whichever modes still carry the heat, so more scattering can raise them.", "By frequency, in steps of 100 cm⁻¹ from zero, the shares of the heat are 37, 13, 9, 15, 11 and 10%, with 4% above 600. By branch, counted from the lowest at each wavevector, the first 6 carry 9, 14, 11, 1, 1 and 1%, and the other 66 together 63%.", "These are the 8 modes with the largest shares of the heat on this mesh of 250 wavevectors, each with its number of equivalent wavevectors, its frequency, speed and lifetime, and their joint share: branch 2 at q = (1/5, 0, 1/5), ×8, 40 cm⁻¹, 4.7 km/s, 2.4 ps, 4.5%; branch 3 at q = (1/5, 0, 0), ×4, 61 cm⁻¹, 6.1 km/s, 1.9 ps, 4.0%; branch 3 at q = (1/5, 0, 1/5), ×8, 63 cm⁻¹, 5.6 km/s, 1.2 ps, 3.3%; branch 2 at q = (1/5, 1/5, 1/5), ×8, 46 cm⁻¹, 4.7 km/s, 1.9 ps, 3.2%; branch 3 at q = (0, 0, 1/5), ×2, 38 cm⁻¹, 6.0 km/s, 3.9 ps, 2.3%; branch 2 at q = (1/5, 0, 2/5), ×8, 56 cm⁻¹, 4.1 km/s, 1.4 ps, 1.6%; branch 1 at q = (2/5, 1/5, 1/5), ×16, 59 cm⁻¹, 3.7 km/s, 0.88 ps, 1.5%; branch 1 at q = (1/5, 0, 1/5), ×8, 38 cm⁻¹, 2.9 km/s, 1.9 ps, 1.4%. The modes nearest Γ also stand for the longer waves that the mesh misses, so their shares, and those of the lowest frequencies, depend on the mesh. The four-phonon rates are sampled at random, so the lifetime and share of a mode that is scattered mostly that way can be far off.", "It would be 11% higher without four-phonon scattering, the same with one isotope of each element, and the same by relaxation times. Tunnelling between modes gives 56% of it, or 1.2 W/(m K), which is left out of the shares of the heat above. Our own correction for the longest sound waves, which phono3py's mesh samples poorly, gives 4% of the conductivity. In grains of 100 nm, whose walls scatter every phonon, it is 2.11 W/(m K), or 99% as much. Of the heat in those grains, tunnelling aside, half is carried below 223 cm⁻¹ and nine tenths below 527, and the lowest three branches carry 33%. With the bulk crystal's tunnelling, the conductivity within such a grain is 2.17 W/(m K) along a, 2.17 along b and 1.99 along c. Tunnelling isn't calculated again for the mean values without four-phonon scattering, with one isotope of each element and in grains, but is held at 1.2 W/(m K).", "By the fitted force constants, the lowest optical mode at Γ is 78 cm⁻¹, moving the atoms mostly perpendicular to c, with 64% of its kinetic energy on O (31% on O5 and 14% on O4) and 32% on Hf; and the lowest mode of the waves that double the cell, at the zone-boundary point q = (0, 0, 1), is 35 cm⁻¹, moving the atoms mostly perpendicular to c, with 67% of its kinetic energy on Hf, 22% on Zr and 11% on O. Under 40 cm⁻¹ the fit can be off by tens of cm⁻¹, and can hide a weak instability.", "At 600 K its phonons are strongly damped. Heat then also shifts their frequencies, which is left out, and can change the value by a third or more.", "A separate calculation of its harmonic spectrum, by frozen waves, found no imaginary mode at its own wavevectors."]}, "run_times": {"this_property": ["Drawing of randomly displaced supercells: 2 s on 4 vCPUs (AMD EPYC).", "r²SCAN single point, 42 runs: from 14 s (120 atoms, 2 k-points) to 54 s (120 atoms, 9 k-points) on 16 vCPUs (AMD EPYC), summing to 17 min.", "r²SCAN single point, 20 runs: from 33 s (96 atoms, 2 k-points) to 43 s (72 atoms, 4 k-points) on 4 vCPUs (AMD EPYC), summing to 13 min.", "r²SCAN DFPT permittivity and Born charges with their ground state (24 atoms, 75 k-points, further k-points of its own for the field's response): 22 s on 16 vCPUs (AMD EPYC).", "phono3py and FourPhonon, phonon Boltzmann transport with three-phonon scattering and randomly sampled four-phonon processes, after a fit of force constants to given forces (24 atoms, 250 three-phonon q-points): 4.7 min on 16 vCPUs (AMD EPYC).", "Together these used 6.6 vCPU-hours."]}}